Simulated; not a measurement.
{"formula": "FeB", "space_group": "I4_1/amd", "property": "surface energy and work function", "of": {"face": "(0 0 1)", "termination": "Fe, with B at 0.62 Å beneath it as cut"}, "method": {"name": "r²SCAN on a slab", "program": "dft", "known_error": "In our r²SCAN tests on four faces of Fe and Ni, work functions were 0.25 to 1.0 eV too low, and Fe's mean surface energy matched measurement; other magnets' are untested."}, "notes": ["The slab was started in the crystal's magnetic order, and no other was tried at the face.", "The surface stress is rough: in our test on one face of a metal, it went from 0.8 to 1.9 N/m with the mesh and the thickness.", "The moments are sizes, for each element's outermost atoms, however deep those lie. Each is within a sphere whose radius is about 0.4 of its atom's shortest bond, so a change in that bond at the face changes the value by that alone.", "The cut breaks 46.9 Fe–Fe (2.60 Å) and 23.5 Fe–B (2.20 Å) bonds per nm², for the two new faces together.", "The slab is bare and stoichiometric. A learned potential (PET-OMat) chose its cut and starting positions, from which r²SCAN relaxed it. A reconstruction may have been missed, and no other thickness was tried.", "The remaining notes are on the crystal's structure and ground state.", "r²SCAN puts the magnetic metals Cr, Fe and Co too low in energy beside many of their compounds, so one that has been made can seem unstable, most of all where that element is among its competing phases.", "r²SCAN can give a metal moments that are too large, or that the real one lacks, and can choose the wrong order."], "structure": {"origin_choice": 2, "cell": {"a": 2.919, "c": 15.321}, "sites": [["Fe", "8e", 0, 0.25, 0.0736], ["B", "8e", 0, 0.25, 0.2173]], "relaxed_in": "r²SCAN", "starting_structure": "a calculated one from the Open Quantum Materials Database", "slab": {"atoms": 16, "thickness_A": 15.3, "surface_cell": {"a": 2.92, "b": 2.92, "gamma": 90.0}}}, "values": {"surface_energy_J_per_m2": 2.43, "work_function_eV": 4.5, "tensile_surface_stress_averaged_over_directions_N_per_m": 2.4, "outer_atoms_move_out_from_slab_middle_A": {"Fe": -0.18}, "moment_within_spheres_of_topmost_atoms_μB": {"Fe": 1.79}, "their_moment_within_spheres_in_the_crystal_μB": {"Fe": 2.19}}, "measured": ["Measured on FeB (Pnma): work function 3.6 eV."], "ground_state": {"method": "r²SCAN", "program": "dft", "energy_above_hull_meV_per_atom": 8, "magnetic_order": "ferromagnetic"}, "notes_on_the_results": {"notes": ["The remaining notes are on the crystal's structure and ground state.", "The crystal lies 8 meV per atom above another structure of this formula, one from the Materials Project in space group Cmcm."]}, "run_times": {"this_property": ["The learned potential PET-OMat, first guess at the structure, which DFT may not use (8 atoms): 7 s on 4 vCPUs (Intel Xeon).", "The learned potential PET-OMat, screening and relaxations of candidate slabs, 3 runs (at most 96 atoms): from 22 s (1 face) to 2.3 min (12 faces) on 16 vCPUs (AMD EPYC), summing to 3.6 min.", "r²SCAN relaxation in a fixed cell, 3 runs (spin-polarised, cell with vacuum): from 20 s (16 atoms, 169 k-points, 11 steps) to 2.4 min (32 atoms, 65 k-points, 5 steps) on 16 vCPUs, summing to 4.7 min.", "r²SCAN single point, 6 runs (spin-polarised): from 14 s (8 atoms, 3,249 k-points) to 2.4 min (32 atoms, 133 k-points, cell with vacuum) on 16 vCPUs, summing to 5.1 min.", "Together these used 3.6 vCPU-hours.", "These runs were for 3 cuts of its faces together."]}}